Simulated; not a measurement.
{"material": "amorphous Ge₂₉Te₇₁", "family": "infrared chalcogenide glasses", "design": {"base": "Te", "second": "Ge", "second_percent": 29, "third": null, "third_percent": 0, "fourth": null, "fourth_percent": 0}, "nominal_atomic_percent": {"Ge": 29.0, "Te": 71.0}, "method": "One cell of this glass, which learned potentials quenched from the melt and DFT then relaxed. One cell's values scatter about the glass's. The melts were cooled under a load, which was chosen to bring six trial glasses near their measured densities. So fast a quench leaves more disorder than a real glass has, and the composition may really crystallise or unmix. VASP then calculated the cells in r²SCAN+rVV10 at one k-point, without spin. A learned potential proposes how the ions follow a strain or a field, and directions in which it slides are pinned. That can leave one cell's modulus a fifth too high. The moduli are Voigt's averages, an upper bound. Neighbours are counted within 0.4 Å of the sum of their covalent radii but not across four-membered rings, and their means are over the atoms. The mean bond length averages each kind of bond's median. The formation energy is from the elements' crystals and molecules, with no correction. The electrons' responses are plain r²SCAN's. The spectrum is of independent electrons on a finer mesh, with the empty bands raised by HSE06's shift. Tauc's line is fitted where α is 100,000 to 400,000 per cm. The index is at 1550 nm, from that spectrum alone. The index leaves out the defects' absorption, below the Tauc gap or under 0.25 eV in r²SCAN. A nearly gapless cell's index can be a fifth from the others'.", "check_against_measurements": {"summary": "Against measurements on chalcogenide films and glasses, this method's mean error, and its root-mean-square error in a change, were: density 3% low and 4% (32 cases, and 1 with no value); Young's modulus 14% low and 20% (32 cases); index 7% high and 11% (18 cases); dielectric constant κ 4% high and 24% (8 cases, and 2 with no value); Tauc gap 22% low and 29% (27 cases). Over amorphous materials of all sorts, they were 1% high and 2% for 50 bond lengths, and 1% high and 13% for 53 coordination numbers. Between like materials the Tauc gap did no better than predicting no change. There were too few cases to judge dielectric constant κ. No formation energy or thermal conductivity was compared.", "properties": {"density": {"bar": "met", "least_change_taken_as_resolved": "10%"}, "Young's modulus": {"bar": "missed, with an error in a change of 20%, against a bar of 13% and 44% for predicting no change", "least_change_taken_as_resolved": "22%"}, "refractive index": {"bar": "missed, with an error in a change of 11%, against a bar of 3.5% and 22% for predicting no change", "least_change_taken_as_resolved": "13%"}, "mean bond length": {"bar": "missed, with an error in a change of 2.7% among films, against a bar of 2% and 22% for predicting no change", "least_change_taken_as_resolved": "4%"}, "mean coordination number": {"bar": "missed, with an error in a change of 13% (15% among films), against a bar of 10% and 69% for predicting no change", "least_change_taken_as_resolved": "17%"}}, "failed": {"Tauc gap, between like materials": "an error in a change of 29%, against a bar of 9% and 24% for predicting no change"}}, "atoms_in_the_cell": {"Ge": 29, "Te": 71}, "density_g_per_cm3": 5.49, "youngs_modulus_gpa": 21.512, "mean_coordination": 2.58, "mean_bond_length_angstrom": 2.683, "formation_energy_ev_per_atom": 0.066, "bulk_modulus_gpa": 17.185, "shear_modulus_gpa": 8.329, "failures": [], "structure_from_the_learned_potential": {"cubic_cell_side_angstrom": 14.837, "positions_angstrom": {"Ge": [[4.925, 10.661, 8.657], [2.071, 2.428, 0.837], [0.564, 13.635, 11.885], [14.645, 9.614, 0.242], [0.656, 7.08, 9.358], [8.015, 3.388, 8.738], [1.857, 13.566, 4.978], [3.565, 4.86, 9.949], [4.3, 5.544, 3.486], [4.096, 8.856, 10.148], [1.416, 6.041, 1.15], [11.646, 8.869, 2.204], [9.501, 9.743, 14.485], [5.813, 14.697, 1.612], [6.165, 5.09, 12.192], [3.603, 8.873, 1.753], [9.268, 4.8, 12.046], [6.954, 1.574, 4.869], [12.809, 6.262, 14.396], [14.358, 14.175, 7.905], [9.712, 12.695, 13.459], [11.856, 13.882, 10.411], [9.651, 4.098, 5.886], [10.408, 0.57, 7.183], [7.62, 10.296, 11.193], [12.966, 13.798, 4.352], [4.405, 1.852, 4.833], [13.43, 2.626, 14.144], [6.211, 2.677, 11.682]], "Te": [[7.07, 10.091, 3.078], [2.25, 8.351, 14.452], [12.901, 7.153, 9.677], [14.075, 4.182, 5.745], [7.664, 6.066, 10.282], [1.052, 4.497, 9.504], [4.867, 2.617, 9.434], [11.486, 14.58, 2.371], [11.669, 14.504, 12.887], [7.903, 0.623, 7.869], [12.87, 3.256, 1.919], [10.159, 1.985, 14.539], [11.521, 13.053, 6.518], [3.5, 0.201, 6.674], [11.83, 4.736, 12.225], [2.652, 7.552, 3.763], [13.854, 12.192, 10.335], [12.235, 9.503, 8.436], [0.33, 4.793, 13.737], [8.751, 2.274, 11.195], [7.449, 9.97, 8.617], [9.871, 9.208, 11.951], [8.448, 12.823, 5.136], [10.484, 1.846, 4.912], [4.375, 12.433, 0.316], [3.721, 5.708, 12.395], [1.599, 8.927, 10.93], [12.121, 1.317, 9.073], [7.025, 4.352, 6.081], [5.462, 9.37, 12.336], [4.245, 10.562, 6.181], [1.556, 0.897, 8.942], [14.312, 11.821, 3.355], [2.995, 12.558, 11.85], [7.248, 11.259, 0.024], [9.876, 7.421, 0.959], [14.674, 0.574, 0.832], [10.613, 7.641, 6.416], [10.599, 4.461, 8.245], [13.973, 10.58, 5.894], [11.732, 10.933, 0.538], [0.433, 12.978, 14.427], [6.886, 6.032, 3.67], [7.756, 5.246, 14.177], [3.307, 11.306, 2.558], [14.83, 1.285, 11.417], [14.709, 0.609, 5.356], [9.979, 12.284, 2.803], [3.237, 4.135, 5.399], [5.558, 0.911, 13.49], [10.394, 5.874, 4.175], [13.389, 8.483, 12.974], [9.347, 3.343, 2.048], [5.985, 13.723, 4.193], [0.474, 3.799, 3.213], [4.742, 6.809, 8.596], [14.019, 7.822, 2.239], [13.986, 6.867, 5.92], [4.318, 13.07, 9.486], [10.925, 9.784, 4.617], [3.924, 4.805, 1.005], [3.317, 0.724, 2.629], [1.567, 7.632, 6.999], [1.226, 11.982, 7.197], [7.956, 13.014, 11.364], [2.875, 1.577, 13.22], [8.547, 14.519, 0.191], [6.684, 2.592, 2.261], [6.31, 8.794, 5.463], [6.093, 8.079, 1.367], [9.92, 12.432, 9.437]]}}, "structure_relaxed_by_dft": {"cubic_cell_side_angstrom": 15.004, "positions_angstrom": {"Ge": [[5.025, 10.803, 8.709], [2.08, 2.327, 0.849], [0.534, 13.703, 11.887], [14.907, 9.582, 0.433], [0.573, 7.243, 9.547], [8.127, 3.743, 8.87], [1.957, 13.631, 5.072], [3.582, 4.994, 10.029], [4.444, 5.583, 3.51], [4.219, 8.992, 10.172], [1.517, 6.016, 1.237], [11.791, 9.03, 2.237], [9.745, 9.803, 14.522], [5.767, 14.675, 1.709], [6.28, 5.155, 12.289], [3.635, 8.92, 1.852], [9.399, 4.79, 12.266], [6.958, 1.565, 4.906], [13.002, 6.381, 14.65], [14.529, 14.327, 7.965], [9.885, 12.968, 13.755], [11.943, 14.161, 10.507], [9.77, 4.175, 5.89], [10.548, 0.633, 7.14], [7.788, 10.434, 11.253], [13.045, 13.962, 4.435], [4.42, 1.823, 4.809], [13.612, 2.631, 14.476], [6.248, 2.75, 11.751]], "Te": [[7.102, 10.231, 3.055], [2.269, 8.327, 14.72], [12.956, 7.321, 10.045], [14.434, 3.955, 5.898], [7.918, 6.2, 10.485], [1.024, 4.663, 9.768], [4.84, 2.71, 9.531], [11.547, 14.77, 2.453], [11.846, 14.867, 12.999], [8.014, 0.693, 7.727], [13.153, 3.047, 2.12], [10.399, 2.017, 14.703], [11.551, 13.196, 6.593], [3.508, 0.221, 6.687], [11.961, 4.76, 12.484], [2.73, 7.532, 3.861], [13.865, 12.337, 10.377], [12.037, 9.307, 8.447], [0.325, 4.799, 14.057], [8.798, 2.323, 11.179], [7.598, 10.18, 8.655], [10.144, 9.47, 11.956], [8.675, 13.094, 5.251], [10.541, 1.931, 4.846], [4.387, 12.611, 0.479], [3.831, 5.787, 12.499], [1.725, 9.152, 10.937], [12.229, 1.387, 9.083], [7.128, 4.414, 6.026], [5.615, 9.524, 12.375], [4.21, 10.698, 6.259], [1.46, 0.933, 9.056], [14.331, 11.93, 3.438], [2.991, 12.781, 11.933], [7.594, 11.255, 14.905], [10.059, 7.558, 0.901], [14.932, 0.414, 0.742], [10.525, 7.751, 6.387], [10.69, 4.671, 8.251], [14.166, 10.752, 5.936], [11.82, 11.132, 0.521], [0.423, 12.993, 14.406], [7.017, 6.121, 3.689], [7.792, 5.186, 14.351], [3.261, 11.357, 2.635], [14.984, 1.213, 11.513], [14.951, 0.496, 5.383], [10.027, 12.47, 2.851], [3.364, 4.148, 5.399], [5.61, 1.105, 13.697], [10.633, 5.868, 4.138], [13.63, 8.596, 13.24], [9.506, 3.594, 2.037], [6.099, 13.819, 4.291], [0.592, 3.77, 3.322], [4.774, 6.895, 8.646], [14.104, 7.783, 2.361], [13.867, 6.582, 6.186], [4.341, 13.197, 9.533], [10.865, 9.933, 4.601], [4.008, 4.731, 1.081], [3.303, 0.624, 2.658], [1.185, 7.759, 7.11], [1.221, 12.145, 7.333], [8.076, 13.122, 11.617], [2.903, 1.618, 13.373], [8.615, 14.858, 0.167], [6.992, 2.431, 2.275], [6.245, 8.981, 5.431], [6.143, 8.197, 1.412], [9.932, 12.793, 9.545]]}}, "run_times": ["melt and quench on a learned NEP in LAMMPS, and an anneal on PET-MAD-S 1.6, 6 runs (100 atoms): 954 to 1,323 s each on 4 vCPUs (AMD EPYC).", "r²SCAN+rVV10 relaxation in VASP, 6 runs (100 atoms): 780 to 1,800 s each on 16 vCPUs (AMD EPYC, Intel Xeon).", "r²SCAN response to a field in VASP, with no result, 2 runs: 62 to 106 s each on 16 vCPUs (Intel Xeon).", "r²SCAN+rVV10 elastic constants in VASP, 6 runs (100 atoms): 850 to 1,568 s each on 16 vCPUs (AMD EPYC, Intel Xeon).", "HSE06 levels in VASP, 4 runs (100 atoms): 187 to 1,286 s each on 16 vCPUs (AMD EPYC, Intel Xeon).", "r²SCAN optical spectrum in VASP, 4 runs (100 atoms): 486 to 1,096 s each on 16 vCPUs (AMD EPYC, Intel Xeon).", "r²SCAN response to a field in VASP, 2 runs (100 atoms): 4,077 to 4,292 s each on 16 vCPUs (AMD EPYC).", "r²SCAN+rVV10 force constants in VASP, 2 runs (100 atoms): 515 to 1,008 s each on 16 vCPUs (AMD EPYC, Intel Xeon)."]}